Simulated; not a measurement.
{"formula": "FeAl", "space_group": "P4/mmm", "property": "dilute substitutional solute", "of": {"solute": "Si"}, "method": {"name": "r²SCAN supercell, relaxed in a fixed cell and corrected for its strain", "program": "dft", "known_error": "In pure non-magnetic metals, plain r²SCAN missed 22 measured heats of solution by 0.13 eV on average and up to 0.5, 32 changes of volume by 0.6 Å³ and up to 3.8, with transition metals' the worst, and 18 bindings with a vacancy by 0.07 eV and up to 0.2, and all three heats at saturation were 0.3 to 0.7 eV too high; no compound was checked; no magnet was checked in this functional."}, "notes": ["One atom of Si took the place of one of Al or Fe in an antiferromagnetic supercell of 64 atoms that repeats every 10.2 Å, and the atoms were relaxed in the fixed cell. Each of two unlike sites was calculated.", "The remaining notes are on the crystal's structure and ground state.", "A real form can lie above another if it is made at high pressure or temperature. DFT can also misrank two forms, as r²SCAN puts rutile above anatase, and hcp Co above bcc.", "r²SCAN puts the magnetic metals Cr, Fe and Co too low in energy beside many of their compounds, so one that has been made can seem unstable, most of all where that element is among its competing phases.", "r²SCAN can give a metal moments that are too large, or that the real one lacks, and can choose the wrong order."], "structure": {"cell": {"a": 3.052, "c": 2.711}, "sites": [["Fe", "1a", 0, 0, 0], ["Al", "1d", 0.5, 0.5, 0.5]], "relaxed_in": "r²SCAN", "starting_structure": "a measured one from the Crystallography Open Database"}, "values": {"replaces": "Al", "heat_of_solution_from_its_element_eV": -0.32, "chemical_potential_of_the_replaced_atom_for_that_heat_from_its_element_eV": -0.29, "heat_of_solution_at_saturation_eV": 0.11, "change_of_volume_Å3_per_solute_atom": -3.6}, "ground_state": {"method": "r²SCAN", "program": "dft", "energy_above_hull_meV_per_atom": 45, "magnetic_order": "antiferromagnetic"}, "notes_on_the_results": {"notes": ["Its heat of solution on Al is −0.32 eV, counted from Si (space group Fd-3m), so dissolving it gives off heat. By these energies the host lies above a mixture of other phases, and so can't grow in equilibrium. The conditions that those would set stand in for its growth, with a chemical potential, counted from the element at 0 K, of −0.29 eV for Al. The heat would be 0.94 eV on Fe. At saturation the heat on Al is 0.11 eV, with chemical potentials, counted from the elements at 0 K, of −0.43 eV for Si and −0.29 eV for Al, in equilibrium with solid Fe₂Al from Alexandria, solid Fe₃Al₄ (structure by analogy) and solid Fe₆AlSi₅ (structure by analogy). That heat depends on how stable solid Fe₂Al, solid Fe₃Al₄ and solid Fe₆AlSi₅ really are, for which only a predicted structure was used. The higher the heat at saturation, the less dissolves. The host lies 45 meV per atom above its competing phases of other formulas, and is taken as level with them for the chemical potentials, which is a convention: setting them by the host and some of those phases could move a heat by many times that much.", "With the Si on Al, relaxing moves the nearest atoms: 8 Fe by 0.08 Å inwards; 6 Al by 0.04 Å outwards on average. The Si stays on the site, and as nearest neighbours has 8 Fe at 2.47 Å and 6 Al at 2.72 to 3.11 Å. By the cell's stress and the host's bulk modulus, each atom of Si would shrink the crystal by 3.6 Å³, or 29% of a mean atom's volume. The Si has next to no moment.", "On Fe the Si would change the volume by +0.5 Å³, and has 8 Al at 2.60 Å and 6 Fe at 2.66 to 3.05 Å.", "No site between the atoms was calculated. Each cell was relaxed again after the Si had been pushed 0.3 Å off its place, so that no symmetry could hold it. That gained no more than 0.02 eV. A lower form may still have been missed. Zero-point motion and the entropy of vibrations are left out.", "The remaining notes are on the crystal's structure and ground state.", "The crystal's relaxation began in space group Pm-3m with 2 atoms in the primitive cell, and didn't keep that symmetry.", "Another structure of this formula, one built by analogy with a form of FeGa, in space group R-3m, lies 34 meV per atom below the crystal."]}, "run_times": {"this_property": ["Choice of a supercell: 3 s on 16 vCPUs (AMD EPYC).", "r²SCAN single point (4 atoms, 3,072 k-points, spin-polarised): 9 s on 4 vCPUs (Intel Xeon 6975P-C).", "r²SCAN single point, 2 runs (4 atoms, 3,072 k-points, spin-polarised): 12 to 13 s each on 4 vCPUs (AMD EPYC).", "r²SCAN single point, 2 runs (64 atoms, 192 k-points, spin-polarised): 78 s to 2.3 min each on 16 vCPUs (AMD EPYC).", "r²SCAN relaxation in a fixed cell, 6 runs (64 atoms, 3×3×3 k-mesh, spin-polarised): from 43 s (4 steps) to 2.6 min (6 steps) on 16 vCPUs (AMD EPYC), summing to 8.1 min.", "Together these used 3.2 vCPU-hours.", "Its runs, timed or not, include those on the perfect crystal, but not any shared ones behind its elements' energies and its competing phases."]}}